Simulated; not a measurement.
{"formula": "LiBaCeTe3", "space_group": "Cmcm", "property": "magnetic ground state among collinear orders", "method": {"name": "r²SCAN+rVV10", "program": "dft", "known_error": "On compounds of Ce, Yb and the actinides in our tests, it told rightly whether a magnet has a net moment or is an antiferromagnet in 29 of 41, and gave moments to 30 of 43 that have no magnetic order. Its competing phases and elements may have used any of our builds. Put on one zero, their energies agreed within 0.13 meV per atom in nine of ten, but about one magnetic run in fifty ended in another state."}, "notes": ["The moments are spins alone, and a site's is that within a sphere whose radius is about 0.4 of its atom's shortest bond.", "The values with spin–orbit coupling rest on a further run, with no atom moved and the spins started along c. All the others leave it out. A small change in Ce's spin doesn't show that the coupling matters little.", "r²SCAN leaves the 4f electron of trivalent Ce at the Fermi level, which can make an insulator a metal. A partly filled 4f shell has several states in r²SCAN, and a calculation can end in one that is up to 0.1 eV per atom above the lowest.", "Beside the open 4f shell of trivalent Ce, Eu or Yb, the gap in r²SCAN+rVV10 usually opens at the 4f levels, and was 4 to 8 times too narrow in our tests on five oxides.", "The moment on Ce is the spin alone, without the orbital moment, which opposes the spin and is usually larger."], "caution": "Some of these results are doubtful; see the notes after them.", "structure": {"cell": {"a": 4.629, "b": 14.901, "c": 11.8}, "sites": [["Li", "4c", 0, 0.4724, 0.25], ["Ba", "4c", 0, 0.75, 0.25], ["Ce", "4a", 0, 0, 0], ["Te", "4c", 0, 0.0757, 0.25], ["Te", "8f", 0, 0.3604, 0.0641]], "relaxed_in": "r²SCAN+rVV10", "starting_structure": "a calculated one from the Open Quantum Materials Database"}, "values": {"magnetic_order": "antiferromagnetic", "kind_of_order_is_decided_in_this_method": true, "net_moment_μB_per_formula_unit": 0.0, "site_moments_μB": {"Ce": [1.04, -1.04]}, "with_spin_orbit": {"sizes_of_spin_moments_μB": {"Ce": 1.04}}, "without_it_on_the_same_k_points": {"sizes_of_spin_moments_μB": {"Ce": 1.04}}, "list_of_orders": [{"order": "the ground state's order (spins opposed in all of the Ce–Ce pairs at 4.63 Å, all at 5.90 Å and half at 7.80 Å)", "energy_meV_per_magnetic_atom": -1.5}, {"order": "spins opposed in all of the Ce–Ce pairs at 4.63 Å, half at 5.90 Å and half at 7.80 Å", "energy_meV_per_magnetic_atom": -1.2}, {"order": "spins opposed in all of the Ce–Ce pairs at 4.63 Å, none at 5.90 Å and half at 7.80 Å", "energy_meV_per_magnetic_atom": -0.9}, {"order": "spins opposed in none of the Ce–Ce pairs at 4.63 Å, all at 5.90 Å and all at 7.80 Å", "energy_meV_per_magnetic_atom": -0.7}, {"order": "parallel spins", "energy_meV_per_magnetic_atom": 0}]}, "ground_state": {"method": "r²SCAN+rVV10", "program": "dft", "energy_above_hull_meV_per_atom": 0}, "notes_on_the_results": {"notes": ["By their coarse meshes of k-points, the list's energies can be several meV off.", "Spins are opposed in all of the Ce–Ce pairs at 4.63 Å and in all at 5.90 Å. The spins form alternating (112) layers, 3.5 Å apart.", "This is the lowest state found from ten collinear starts. The list's distances and energies, per Ce, are from rougher runs with fewer k-points, on the structure relaxed from parallel spins. With the full k-points, and relaxed only where that promised a gain, this state lies 1.4 meV per Ce below parallel spins. Relaxing this order promised next to no gain, so its structure is the one to which the parallel start relaxed. The list leaves out further states, from −0.7 up."]}}